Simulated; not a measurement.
{"formula": "Mg2Ge", "space_group": "Fm-3m", "property": "sound and Debye temperature", "units": {"Debye temperature": "K", "longitudinal speed of sound": "km/s", "transverse speed of sound": "km/s"}, "notes": ["The starting structure is a measured one from the Crystallography Open Database, with 3 atoms in the primitive cell.", "A method without structure_from relaxed the crystal itself. Its time sums all of its runs on this crystal, with any search of magnetic orders. A method with structure_from starts from that ground state, whose runs its time leaves out, and so does one with relaxed_again_from, which then relaxes the crystal by its own method. Runs on elements and free atoms, which many crystals share, are mostly left out too. Machines differ, so like runs' times can differ severalfold. K-points are counted before symmetry."], "calculated": {"the local density approximation": [{"method": "LDA, from the elastic constants", "program": "our DFT code", "structure_from": "LDA", "calculation": "Christoffel's equation for sound", "values": {"longitudinal speed of sound": 6.08, "transverse speed of sound": 3.83, "Debye temperature": 457}, "vCPU_hours": 0.22, "longest_run": "Our DFT code, LDA relaxation in a fixed cell for the elastic constants (3 atoms, 17×17×17 k-mesh, 3 steps): 25 s on 16 vCPUs (Intel Xeon)"}], "GGAs": [{"method": "AM05, from the elastic constants", "program": "VASP 6.6.1", "structure_from": "AM05", "calculation": "Christoffel's equation for sound", "values": {"longitudinal speed of sound": 5.97, "transverse speed of sound": 3.77, "Debye temperature": 443}}, {"method": "BLYP, from the elastic constants", "program": "our DFT code", "structure_from": "BLYP", "calculation": "Christoffel's equation for sound", "values": {"longitudinal speed of sound": 5.79, "transverse speed of sound": 3.7, "Debye temperature": 428}, "vCPU_hours": 0.2, "longest_run": "Our DFT code, BLYP relaxation in a fixed cell for the elastic constants (3 atoms, 16×16×16 k-mesh, 3 steps): 32 s on 16 vCPUs (Intel Xeon)"}, {"method": "PBE, from the elastic constants", "program": "our DFT code", "structure_from": "PBE", "calculation": "Christoffel's equation for sound", "values": {"longitudinal speed of sound": 5.91, "transverse speed of sound": 3.74, "Debye temperature": 436}, "vCPU_hours": 0.084, "longest_run": "Our DFT code, PBE relaxation in a fixed cell for the elastic constants (3 atoms, 16×16×16 k-mesh, 3 steps): 10 s on 16 vCPUs (Intel Xeon)"}, {"method": "PBEsol, from the elastic constants", "program": "our DFT code", "structure_from": "PBEsol", "calculation": "Christoffel's equation for sound", "values": {"longitudinal speed of sound": 5.99, "transverse speed of sound": 3.78, "Debye temperature": 446}, "vCPU_hours": 0.13, "longest_run": "Our DFT code, PBEsol relaxation in a fixed cell for the elastic constants (3 atoms, 17×17×17 k-mesh, 3 steps): 22 s on 16 vCPUs (Intel Xeon)"}, {"method": "revPBE, from the elastic constants", "program": "our DFT code", "structure_from": "revPBE", "calculation": "Christoffel's equation for sound", "values": {"longitudinal speed of sound": 5.86, "transverse speed of sound": 3.71, "Debye temperature": 430}, "vCPU_hours": 0.28, "longest_run": "Our DFT code, revPBE relaxation in a fixed cell for the elastic constants (3 atoms, 16×16×16 k-mesh, 3 steps): 38 s on 16 vCPUs (Intel Xeon)"}, {"method": "RPBE, from the elastic constants", "program": "our DFT code", "structure_from": "RPBE", "calculation": "Christoffel's equation for sound", "values": {"longitudinal speed of sound": 5.85, "transverse speed of sound": 3.71, "Debye temperature": 429}, "vCPU_hours": 0.28, "longest_run": "Our DFT code, RPBE relaxation in a fixed cell for the elastic constants (3 atoms, 16×16×16 k-mesh, 3 steps): 37 s on 16 vCPUs (Intel Xeon)"}], "GGAs with dispersion forces": [{"method": "BEEF-vdW, from the elastic constants", "program": "VASP 6.6.1", "structure_from": "BEEF-vdW", "calculation": "Christoffel's equation for sound", "values": {"longitudinal speed of sound": 5.95, "transverse speed of sound": 3.77, "Debye temperature": 439}}, {"method": "optB86b-vdW, from the elastic constants", "program": "VASP 6.6.1", "structure_from": "optB86b-vdW", "calculation": "Christoffel's equation for sound", "values": {"longitudinal speed of sound": 5.99, "transverse speed of sound": 3.78, "Debye temperature": 445}}, {"method": "optB88-vdW, from the elastic constants", "program": "VASP 6.6.1", "structure_from": "optB88-vdW", "calculation": "Christoffel's equation for sound", "values": {"longitudinal speed of sound": 5.98, "transverse speed of sound": 3.79, "Debye temperature": 445}}, {"method": "PBE+D3, from the elastic constants", "program": "our DFT code", "structure_from": "PBE+D3", "calculation": "Christoffel's equation for sound", "values": {"longitudinal speed of sound": 6.06, "transverse speed of sound": 3.83, "Debye temperature": 454}, "vCPU_hours": 0.12, "longest_run": "Our DFT code, PBE+D3 relaxation in a fixed cell for the elastic constants (3 atoms, 17×17×17 k-mesh, 3 steps): 20 s on 16 vCPUs (Intel Xeon)"}, {"method": "rev-vdW-DF2, from the elastic constants", "program": "VASP 6.6.1", "structure_from": "rev-vdW-DF2", "calculation": "Christoffel's equation for sound", "values": {"longitudinal speed of sound": 5.96, "transverse speed of sound": 3.77, "Debye temperature": 443}}, {"method": "revPBE+D3, from the elastic constants", "program": "our DFT code", "structure_from": "revPBE+D3", "calculation": "Christoffel's equation for sound", "values": {"longitudinal speed of sound": 6.14, "transverse speed of sound": 3.88, "Debye temperature": 463}, "vCPU_hours": 0.26, "longest_run": "Our DFT code, revPBE+D3 relaxation in a fixed cell for the elastic constants (3 atoms, 17×17×17 k-mesh, 3 steps): 35 s on 16 vCPUs (Intel Xeon)"}, {"method": "rVV10, from the elastic constants", "program": "VASP 6.6.1", "structure_from": "rVV10", "calculation": "Christoffel's equation for sound", "values": {"longitudinal speed of sound": 5.86, "transverse speed of sound": 3.7, "Debye temperature": 431}}, {"method": "vdW-DF-cx, from the elastic constants", "program": "VASP 6.6.1", "structure_from": "vdW-DF-cx", "calculation": "Christoffel's equation for sound", "values": {"longitudinal speed of sound": 5.97, "transverse speed of sound": 3.79, "Debye temperature": 445}}, {"method": "vdW-DF2, from the elastic constants", "program": "VASP 6.6.1", "structure_from": "vdW-DF2", "calculation": "Christoffel's equation for sound", "values": {"longitudinal speed of sound": 5.69, "transverse speed of sound": 3.61, "Debye temperature": 417}}, {"method": "vdW-DF3-opt2, from the elastic constants", "program": "VASP 6.6.1", "structure_from": "vdW-DF3-opt2", "calculation": "Christoffel's equation for sound", "values": {"longitudinal speed of sound": 5.97, "transverse speed of sound": 3.77, "Debye temperature": 443}}], "meta-GGAs": [{"method": "LAK, from the elastic constants", "program": "VASP 6.6.1", "structure_from": "LAK", "calculation": "Christoffel's equation for sound", "values": {"longitudinal speed of sound": 6.29, "transverse speed of sound": 4.05, "Debye temperature": 475}}, {"method": "MS2, from the elastic constants", "program": "VASP 6.6.1", "structure_from": "MS2", "calculation": "Christoffel's equation for sound", "values": {"longitudinal speed of sound": 6.14, "transverse speed of sound": 3.87, "Debye temperature": 457}}, {"method": "OFR2, from the elastic constants", "program": "VASP 6.6.1", "structure_from": "OFR2", "calculation": "Christoffel's equation for sound", "values": {"longitudinal speed of sound": 6.16, "transverse speed of sound": 3.93, "Debye temperature": 466}}, {"method": "revTPSS, from the elastic constants", "program": "VASP 6.6.1", "structure_from": "revTPSS", "calculation": "Christoffel's equation for sound", "values": {"longitudinal speed of sound": 6.03, "transverse speed of sound": 3.8, "Debye temperature": 447}}, {"method": "r²SCAN+D3, from the elastic constants", "program": "our DFT code", "structure_from": "r²SCAN+D3", "calculation": "Christoffel's equation for sound", "values": {"longitudinal speed of sound": 6.32, "transverse speed of sound": 4.03, "Debye temperature": 478}, "vCPU_hours": 0.039, "longest_run": "Our DFT code, r²SCAN+D3 relaxation in a fixed cell for the elastic constants (3 atoms, 9×9×9 k-mesh, 3 steps): 20 s on 4 vCPUs (Intel Xeon)"}, {"method": "r²SCAN+D4, from the elastic constants", "program": "our DFT code", "structure_from": "r²SCAN+D4", "calculation": "Christoffel's equation for sound", "values": {"longitudinal speed of sound": 6.29, "transverse speed of sound": 4.01, "Debye temperature": 473}, "vCPU_hours": 0.036, "longest_run": "Our DFT code, r²SCAN+D4 relaxation in a fixed cell for the elastic constants (3 atoms, 9×9×9 k-mesh, 3 steps): 16 s on 4 vCPUs (Intel Xeon)"}, {"method": "r²SCAN+rVV10, from the elastic constants", "program": "our DFT code", "structure_from": "r²SCAN+rVV10", "calculation": "Christoffel's equation for sound", "values": {"longitudinal speed of sound": 6.27, "transverse speed of sound": 4.0, "Debye temperature": 471}, "vCPU_hours": 0.57, "longest_run": "Our DFT code, r²SCAN+rVV10 relaxation in a fixed cell for the elastic constants (3 atoms, 17×17×17 k-mesh, 3 steps): 65 s on 16 vCPUs (Intel Xeon)"}, {"method": "r²SCAN, from the elastic constants", "program": "our DFT code", "structure_from": "r²SCAN", "calculation": "Christoffel's equation for sound", "values": {"longitudinal speed of sound": 6.25, "transverse speed of sound": 3.99, "Debye temperature": 469}, "vCPU_hours": 0.21, "longest_run": "Our DFT code, r²SCAN relaxation in a fixed cell for the elastic constants (3 atoms, 16×16×16 k-mesh, 3 steps): 27 s on 16 vCPUs (Intel Xeon)"}, {"method": "r²SCAN, from the elastic constants", "program": "VASP 6.6.1", "structure_from": "r²SCAN", "calculation": "Christoffel's equation for sound", "values": {"longitudinal speed of sound": 6.28, "transverse speed of sound": 4.0, "Debye temperature": 472}}, {"method": "SCAN, from the elastic constants", "program": "VASP 6.6.1", "structure_from": "SCAN", "calculation": "Christoffel's equation for sound", "values": {"longitudinal speed of sound": 6.27, "transverse speed of sound": 3.99, "Debye temperature": 471}}], "hybrid functionals": [{"method": "B3LYP, from the polycrystal's moduli", "program": "our DFT code", "structure_from": "B3LYP", "calculation": "small strains in a hybrid", "notes": ["Our DFT code strained the relaxed crystal in B3LYP. Its stresses are corrected for a coarse k-mesh by runs of r²SCAN."], "values": {"Debye temperature": 456}, "vCPU_hours": 0.34, "longest_run": "Our DFT code, r²SCAN relaxation in a fixed cell for the elastic constants (3 atoms, 16×16×16 k-mesh, 3 steps): 29 s on 16 vCPUs (AMD EPYC)"}, {"method": "HSE06+D3, from the polycrystal's moduli", "program": "our DFT code", "structure_from": "HSE06+D3", "calculation": "small strains in HSE06", "notes": ["Our DFT code strained the relaxed crystal in HSE06+D3. Its stresses are corrected for a coarse k-mesh by runs of r²SCAN+rVV10."], "values": {"Debye temperature": 483}, "vCPU_hours": 0.73, "longest_run": "Our DFT code, r²SCAN+rVV10 relaxation in a fixed cell for the elastic constants (3 atoms, 17×17×17 k-mesh, 3 steps): 66 s on 16 vCPUs (Intel Xeon)"}, {"method": "HSE06, from the polycrystal's moduli", "program": "our DFT code", "structure_from": "HSE06", "calculation": "small strains in HSE06", "notes": ["Our DFT code strained the relaxed crystal in HSE06. Its stresses are corrected for a coarse k-mesh by runs of r²SCAN."], "values": {"Debye temperature": 461}, "vCPU_hours": 0.26, "longest_run": "Our DFT code, r²SCAN single point for the elastic constants (3 atoms, 16×16×16 k-mesh): 17 s on 4 vCPUs (Intel Xeon)"}, {"method": "HSEsol, from the polycrystal's moduli", "program": "our DFT code", "structure_from": "HSEsol", "calculation": "small strains in a hybrid", "notes": ["Our DFT code strained the relaxed crystal in HSEsol. Its stresses are corrected for a coarse k-mesh by runs of r²SCAN."], "values": {"Debye temperature": 466}, "vCPU_hours": 0.3, "longest_run": "Our DFT code, r²SCAN single point for the elastic constants (3 atoms, 17×17×17 k-mesh): 39 s on 4 vCPUs (Intel Xeon)"}, {"method": "PBE0, from the polycrystal's moduli", "program": "our DFT code", "structure_from": "PBE0", "calculation": "small strains in a hybrid", "notes": ["Our DFT code strained the relaxed crystal in PBE0. Its stresses are corrected for a coarse k-mesh by runs of r²SCAN."], "values": {"Debye temperature": 463}, "vCPU_hours": 0.36, "longest_run": "Our DFT code, r²SCAN relaxation in a fixed cell for the elastic constants (3 atoms, 16×16×16 k-mesh, 3 steps): 29 s on 16 vCPUs (AMD EPYC)"}, {"method": "r²SCAN0, from the polycrystal's moduli", "program": "our DFT code", "structure_from": "r²SCAN0", "calculation": "small strains in a hybrid", "notes": ["Our DFT code strained the relaxed crystal in r²SCAN0. Its stresses are corrected for a coarse k-mesh by runs of r²SCAN."], "values": {"Debye temperature": 481}, "vCPU_hours": 0.6, "longest_run": "Our DFT code, r²SCAN single point for the elastic constants (3 atoms, 17×17×17 k-mesh): 38 s on 4 vCPUs (Intel Xeon)"}, {"method": "r²SCANh, from the polycrystal's moduli", "program": "our DFT code", "structure_from": "r²SCANh", "calculation": "small strains in a hybrid", "notes": ["Our DFT code strained the relaxed crystal in r²SCANh. Its stresses are corrected for a coarse k-mesh by runs of r²SCAN."], "values": {"Debye temperature": 475}, "vCPU_hours": 0.35, "longest_run": "Our DFT code, r²SCAN single point for the elastic constants (3 atoms, 17×17×17 k-mesh): 39 s on 4 vCPUs (Intel Xeon)"}]}}